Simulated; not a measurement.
{"formula": "SrNb2O3(PO4)2", "space_group": "R-3m", "property": "effective masses", "method": {"name": "r²SCAN without spin–orbit coupling or phonons, as the bare bands' conductivity masses, averaged over each edge's carriers at 300 K", "program": "The DFT code and BoltzTraP2 26.3.1", "known_error": "In our tests against HSE06 with spin–orbit coupling, r²SCAN's mean masses were 8% off for the electrons of 12 semiconductors and 13% off for the holes of nine, which were mostly too light."}, "notes": ["A carrier's mass is the harmonic mean over directions.", "The distance to the next band is the least at one k-point, among the states within 0.1 eV of the edge.", "The remaining notes are on the crystal's structure and ground state.", "The gap in r²SCAN is typically 20 to 30% too narrow, by our tests."], "structure": {"cell": {"a": 5.273, "c": 27.755}, "sites": [["Sr", "3a", 0, 0, 0], ["Nb", "6c", 0, 0, 0.127], ["P", "6c", 0, 0, 0.3934], ["O", "6c", 0, 0, 0.3394], ["O", "9d", 0.5, 0, 0.5], ["O", "18h", 0.1591, 0.8409, 0.5868]], "relaxed_in": "r²SCAN", "starting_structure": "a calculated one, made by putting other elements into a structure from the Materials Project or the Crystallography Open Database and relaxing it with the learned potential PET-OMat"}, "values": {"electron_mass_mₑ": 1.0, "electron_masses_by_direction_mₑ": {"in the ab plane": 0.7, "along c": 8.4}, "electron_density_of_states_mass_mₑ": 1.2, "effective_density_of_conduction_states_at_300_K_per_cm3": 3.4e+19, "conduction_bottom_at": "Γ", "distance_to_the_next_conduction_band_eV": 0.15, "hole_mass_mₑ": 2.9, "hole_masses_by_direction_mₑ": {"in the ab plane": 3.0, "along c": 2.6}, "hole_density_of_states_mass_mₑ": 8.9, "effective_density_of_valence_states_at_300_K_per_cm3": 6.6e+20, "valence_top_at": "Γ", "distance_to_the_next_valence_band_eV": 0.0}, "ground_state": {"method": "r²SCAN", "program": "dft", "energy_above_hull_meV_per_atom": 32, "magnetic_order": "none"}, "notes_on_the_results": {"notes": ["Two bands meet at the valence top."]}, "run_times": {"this_property": ["r²SCAN single point with band energies (16 atoms, 49 k-points, bands at 35 k-points): 11 s on 4 vCPUs (AMD EPYC).", "r²SCAN single point with band energies, 4 runs (16 atoms, 49 k-points): from 11 s (bands at 256 k-points) to 26 s (bands at 320 k-points) on 16 vCPUs, summing to 67 s.", "BoltzTraP2, band interpolation and Boltzmann transport (16 atoms, 9 bands, 455 irreducible k-points): 7 s on 4 vCPUs (AMD EPYC).", "Together these used 19 vCPU-minutes."]}}